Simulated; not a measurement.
{"formula": "LiAuP2", "space_group": "Cc", "property": "spin–orbit splittings at the band edges", "method": {"name": "r²SCAN with spin–orbit coupling", "program": "dft", "known_error": "In our tests on 11 semiconductors with no atom heavier than tellurium, r²SCAN's split-off energies were typically 5% under the measured ones (in Carrier and Wei, arXiv:cond-mat/0403409), while its gaps are usually too narrow, and its spin splittings have had only one test against measurement (Sakano et al., arXiv:1205.3005)."}, "notes": ["The bands, and so the gap, were made self-consistent with spin–orbit coupling, with no atom moved.", "Coordinates of k are in the reciprocal axes of the conventional cell."], "caution": "The crystal's structure or ground state is in some doubt; see the notes after the results.", "values": {"r²SCAN_gap_without_the_coupling_eV": 0.4, "r²SCAN_gap_with_the_coupling_eV": 0.4, "valence_top_at": "zone-boundary point k = (0.5, 0.5, 0)", "conduction_bottom_at": "near k = (0.78, 0, −0.47)", "valence_spin_splitting_meV": 0, "valence_spin_splitting_coefficient_α_eV_Å": 0.08, "conduction_spin_splitting_meV": 2}, "structure": {"cell": {"a": 6.388, "b": 9.746, "c": 5.435, "beta": 122.02}, "sites": [["Li", "4a", 0, 0.197, 0], ["Au", "4a", 0.1217, 0.088, 0.59], ["P", "4a", 0.0603, 0.3985, 0.3665], ["P", "4a", 0.1844, 0.3956, 0.8274]], "relaxed_in": "r²SCAN", "starting_structure": "a calculated one from the Alexandria database"}, "ground_state": {"method": "r²SCAN", "program": "dft", "energy_above_hull_meV_per_atom": 6, "magnetic_order": "none"}, "notes_on_the_results": {"notes": ["Without the coupling, neither edge is a threefold level that lies clear of the other bands, so no split-off energy is given.", "Spins at the valence edge: the band's two branches lie within 1 meV of each other. Near the zone-boundary point k = (0.5, 0.5, 0) they part by 2αk, with a linear coefficient α of 0.08 eV Å roughly along [3 −3 −1], under 0.05 roughly along [3 2 −2], and next to nothing at right angles to both. The spins mix Rashba's pattern with Dresselhaus's. Their component along any one axis makes up at most 88% of their squared length, with each direction of k weighted by its splitting squared. Rashba's pattern makes up 21% of the spins' squared length, with the same weights.", "Spins at the conduction edge: the band's two branches lie 2.2 meV apart. The edge is a valley away from the k-points at which time reversal makes them meet, so it has no linear coefficient.", "The remaining notes are on the crystal's structure and ground state.", "In r²SCAN, a gap as narrow as this crystal's is often half the real one, or less."]}, "run_times": {"this_property": ["r²SCAN+SOC single point with band energies (8 atoms, 105 k-points, with a search for the band edges over many further k-points): 55 s on 16 vCPUs (Intel Xeon)."]}}